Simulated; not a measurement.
{"formula": "K2NaSbSe4", "space_group": "I-42m", "property": "refractive index and optical absorption", "method": {"name": "r²SCAN+rVV10 by independent particles, moved to HSE06's gap, without excitons, local fields, phonons or spin–orbit coupling", "program": "dft", "known_error": "In our tests on 54 crystals with direct gaps over 1.2 eV, it missed the refractive index measured below the gap by 3% on average, while Abbe numbers were about a quarter too high, and absorption near the edge was often only half the measured."}, "notes": ["Local fields, which are strong in a molecule or a molecular ion, would lower the index most along its bonds, and can halve the birefringence. If p, d or f levels of Sb form a band edge, spin–orbit coupling mixes them, which can brighten a weak or forbidden transition, though not one that parity forbids, and can shrink the spread between polarisations.", "The onsets share the error of HSE06's gap. In our tests on 150 semiconductors to which it gave 1 to 4 eV, HSE06 missed the measured gap by 0.3 eV on average, and was up to about 1 eV too narrow in ionic ones.", "Coordinates of k are in the reciprocal axes of the conventional cell.", "The remaining notes are on the crystal's structure and ground state.", "The gap in r²SCAN+rVV10 is typically 20 to 30% too narrow, by our tests."], "caution": "Some of these results are doubtful; see the notes after them.", "values": {"refractive_index_at_long_wavelengths": 2.26, "electronic_permittivity": 5.11, "refractive_index_at_589_nm": 2.45, "refractive_index_at_589_nm_by_polarisation": {"across c": 2.42, "along c": 2.52}, "birefringence_at_long_wavelengths": 0.072, "birefringence_at_589_nm": 0.104, "abbe_number": null, "onset_of_direct_absorption_at_1_per_μm_eV": 2.83, "onset_above_band_gap_eV": 0.56, "onset_of_direct_absorption_at_10_per_μm_eV": 3.04, "direct_absorption_at_589_nm_per_μm": 0, "efficiency_of_an_ideal_solar_cell_0.5_μm_thick_by_direct_absorption_percent": 7.0}, "structure": {"cell": {"a": 7.982, "c": 7.302}, "sites": [["K", "4c", 0, 0.5, 0], ["Na", "2a", 0, 0, 0], ["Sb", "2b", 0, 0, 0.5], ["Se", "8i", 0.1773, 0.1773, 0.2946]], "relaxed_in": "r²SCAN+rVV10", "starting_structure": "a guess, made by putting other elements into another crystal's structure, and relaxing or resizing it with learned potentials"}, "ground_state": {"method": "r²SCAN+rVV10", "program": "dft", "energy_above_hull_meV_per_atom": 0, "magnetic_order": "none"}, "notes_on_the_results": {"notes": ["Every transition is moved up by 0.62 eV, which makes the least direct gap 2.28 eV, as in HSE06. That is also its band gap.", "The transition across r²SCAN+rVV10's least direct gap, at the zone-boundary point k = (1, 0, 0), is forbidden or nearly so: its Kane energy 2|p|²/m is under 0.01 eV. The first transition at that point whose mean Kane energy is 1 eV or more lies 2.12 eV higher.", "Direct absorption that is under 1 per μm, but can still matter in a thick piece, begins at the least direct gap of 2.28 eV.", "Some polarisation reaches 1 per μm at 2.72 eV, and at 2.88 eV all of them do, a spread of 0.15 eV. By axis, it is first reached at 2.88 eV across c and 2.72 eV along c.", "Up to 9 eV, the mean ε₂, smoothed by 0.1 eV, has peaks of 7.0 at 3.2 eV, 12 at 5.7 eV and 7.3 at 7.8 eV.", "The mean index rises by 0.2243 from 656 to 486 nm, for an Abbe number of 6.5, which doesn't count, since the crystal absorbs at or near those wavelengths.", "Sunlight (AM1.5G) offers 9.3 mA/cm² above the band gap of 2.28 eV, of which a film 500 nm thick on a mirror, with no reflection at its front, absorbs 3.9. With only the radiative loss of a perfect absorber with that gap, a film's efficiency would be 7.0%.", "Spin–orbit coupling, which is left out, narrows the least direct gap by 0.06 eV, and may move the onsets by as much."]}, "run_times": {"this_property": ["HSE06 single point with band energies (8 atoms, 45 k-points, bands at 5 k-points): 23 s on 16 vCPUs (AMD EPYC).", "r²SCAN+rVV10 single point with independent-particle optics (8 atoms, 72 k-points, 36-point k-mesh for the optics, 95 bands, k·p interpolation between the k-points): 34 s on 4 vCPUs (AMD EPYC).", "r²SCAN+rVV10 single point with independent-particle optics (8 atoms, 72 k-points, 1 k-point for the optics, 16 empty bands): 19 s on 4 vCPUs (AMD EPYC).", "Together these used 9.7 vCPU-minutes."]}}